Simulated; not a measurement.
{"formula": "K3PaBr6", "space_group": "P2_1/c", "property": "electric field gradients and quadrupole couplings", "method": {"name": "r²SCAN+rVV10", "program": "dft", "known_error": "In our tests on 74 crystals, none a known magnet or with a U, 83 quadrupole couplings lay typically 10% from the measured ones, but small ones can be far off, and in four salts with nearly degenerate d orbitals Fe's Mössbauer splittings were mostly 1.6 to 3 times too large."}, "notes": ["The gradients are for atoms at rest. Vzz is the tensor's principal value of largest size. A coupling is the size of eQVzz/h, for the isotope's tabulated quadrupole moment Q (Stone, IAEA, INDC(NDS)-0833, 2021). A site's number counts its element's sites in the structure's order.", "Spin–orbit coupling is left out, which can move the gradients at and beside Pa. In our tests it moved some heavy elements' by next to nothing, and Bi's in Bi₂Se₃ by over half.", "The gradients are those of the magnetic state, whose order, uneven filling of the orbitals or slight distortion can give a site a gradient or an asymmetry that the structure's symmetry forbids. Where it makes a site's atoms differ, the largest is given. An NQR line leaves out the hyperfine field of that order, which would split it.", "The remaining notes are on the crystal's structure and ground state.", "Few compounds of Pa have been made, so a missing competing phase is likelier than usual.", "A partly filled 5f shell has several states in r²SCAN, and a calculation can end in one that is up to 0.1 eV per atom above the lowest, with another gap and another ranking of the magnetic orders.", "r²SCAN puts the filled 5f levels of protactinium too high and the empty ones too low, so the real gap may be much wider than r²SCAN's, as it was by 1.5 to 2 eV in our tests of three dioxides.", "With spin–orbit coupling a gap in r²SCAN+rVV10 is usually too narrow, so it needn't be nearer the real one than the gap without.", "r²SCAN+rVV10 can choose the wrong magnetic order, or give one to a crystal that really has none."], "caution": "Some of these results are doubtful; see the notes after them.", "structure": {"cell": {"a": 7.628, "b": 8.483, "c": 13.213, "beta": 122.35}, "sites": [["K", "2a", 0, 0, 0], ["K", "4e", 0.2011, 0.0952, 0.7416], ["Pa", "2d", 0.5, 0, 0.5], ["Br", "4e", 0.1245, 0.174, 0.439], ["Br", "4e", 0.2622, 0.7042, 0.4203], ["Br", "4e", 0.4098, 0.0617, 0.2586]], "relaxed_in": "r²SCAN+rVV10", "starting_structure": "a calculated one from the Alexandria database"}, "values": {"sites": {"K1": {"Vzz_1e21_V_per_m2": 0.59, "asymmetry": 0.62, "isotope": "39K", "quadrupole_coupling_size_MHz": 0.866, "highest_NQR_line_MHz": 0.46}, "K2": {"Vzz_1e21_V_per_m2": 0.97, "asymmetry": 0.92, "isotope": "39K", "quadrupole_coupling_size_MHz": 1.42, "highest_NQR_line_MHz": 0.803}, "Pa": {"Vzz_1e21_V_per_m2": null}, "Br1": {"Vzz_1e21_V_per_m2": 4.08, "asymmetry": 0.49, "Vzz_axis": "towards a neighbouring Pa", "isotope": "79Br", "quadrupole_coupling_size_MHz": 30.5, "highest_NQR_line_MHz": 15.8}, "Br2": {"Vzz_1e21_V_per_m2": 6.86, "asymmetry": 0.59, "Vzz_axis": "towards a neighbouring Pa", "isotope": "79Br", "quadrupole_coupling_size_MHz": 51.2, "highest_NQR_line_MHz": 27.1}, "Br3": {"Vzz_1e21_V_per_m2": 4.6, "asymmetry": 0.91, "Vzz_axis": "towards a neighbouring Pa", "isotope": "79Br", "quadrupole_coupling_size_MHz": 34.3, "highest_NQR_line_MHz": 19.4}}}, "ground_state": {"method": "r²SCAN+rVV10", "program": "dft", "energy_above_hull_meV_per_atom": 54, "magnetic_order": "ferromagnetic", "kind_of_order_is_decided_in_this_method": false}, "notes_on_the_results": {"notes": ["In 10²¹ V/m², Vzz comes out as +8.46 (asymmetry 0.48) at Pa. That isn't given as a value, since the f shell may be partly filled, and this calculation can't be relied on for which of its orbitals are filled.", "By Löwdin's projections, Br1's p orbital along the axis of Vzz holds 1.80 electrons, and the two across it 1.88 each on average; Br2's p orbital along the axis of Vzz holds 1.79 electrons, and the two across it 1.89 each on average; Br3's p orbital along the axis of Vzz holds 1.79 electrons, and the two across it 1.88 each on average. These counts move charge from anions to cations, so they compare only between sites with like neighbours, and to about 0.03 electron. So small an imbalance says little about the gradient.", "Where the asymmetry is near 1, Vzz's sign and axis say little.", "The remaining notes are on the crystal's structure and ground state.", "The ground state's moments on protactinium are the spins alone, without the orbital moments that spin–orbit coupling brings. The real moments on protactinium, and their order, may be quite different, or they may vanish.", "The magnetic order is undecided, since the lowest states are too close to rank with confidence. The spins lie 7.6 Å or more apart and hardly couple, so they would be paramagnetic at all but the lowest temperatures."]}, "run_times": {"this_property": ["r²SCAN+rVV10 single point with electric field gradients (20 atoms, 60 k-points, spin-polarised): 2.7 min on 16 vCPUs (AMD EPYC).", "r²SCAN+rVV10 single point (20 atoms, 60 k-points, spin-polarised): 4.4 min on 16 vCPUs (AMD EPYC).", "Together these used 1.9 vCPU-hours."]}}